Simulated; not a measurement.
{"formula": "Hg3AsSe4Br", "space_group": "P6_3mc", "property": "lattice thermal conductivity", "of": {"temperature_K": 600}, "method": {"name": "the phonons' Boltzmann equation with three-phonon, four-phonon and isotope scattering, and wave-like tunnelling between branches, on forces from r²SCAN+rVV10", "program": "The DFT code, phono3py 4.13 and FourPhonon 1.3, with our own scripts for the force constants", "known_error": "In our tests near 300 K, some in PBEsol, crystals that were too anharmonic for this method or had imaginary modes came out at 0.3 to 4 times the measured value."}, "notes": ["An element's sites are numbered in the order in which the structure lists them.", "Wavevectors q are in the reciprocal axes of the conventional cell.", "The values leave out spin–orbit coupling.", "The remaining notes are on the crystal's structure and ground state.", "The gap in r²SCAN+rVV10 is typically 20 to 30% too narrow, by our tests."], "caution": "Some of these results are doubtful; see the notes after them.", "values": {"conductivity_W_per_m_K": null}, "structure": {"cell": {"a": 7.768, "c": 9.442}, "sites": [["Hg", "6c", 0.4971, 0.5029, 0], ["As", "2a", 0, 0, 0.02], ["Se", "2b", "1/3", "2/3", 0.1422], ["Se", "6c", 0.1496, 0.8504, 0.3779], ["Br", "2b", "1/3", "2/3", 0.7182]], "relaxed_in": "r²SCAN+rVV10", "starting_structure": "a measured one from the Crystallography Open Database"}, "ground_state": {"method": "r²SCAN+rVV10", "program": "dft", "energy_above_hull_meV_per_atom": 0, "magnetic_order": "none"}, "notes_on_the_results": {"notes": ["The conductivity isn't settled, since in displacements as large as thermal motion's at 600 K the cubic forces are 30.5% of the harmonic ones, and we trust force constants of the lattice at rest only up to 30%. The fitted force constants give no imaginary phonon.", "Its phonons' widths are on average 26.0% of their frequencies, counting none as over 100%, where we trust this perturbation theory only up to 8%. Without four-phonon scattering, whose calculated rates are unsure once they are so high, the mean width would be 10.0%. The solution itself came to 0.21 W/(m K), as a mean over directions. That and the figures below may be far off, and count as no values. In our tests, crystals that were too anharmonic mostly came out at 0.4 to 0.9 times their measured conductivities, but CuI at 4 times. The force constants were fitted to the forces in 78 randomly displaced supercells, with Born charges found by perturbation theory with r²SCAN.", "By direction, the solution came to 0.25 W/(m K) in the plane of a and b, and 0.12 along c.", "The heat capacity is 1.50 MJ/(m³ K). In displacements as large as classical thermal motion's, the cubic forces are 30% of the harmonic ones. The strongest bonds set that figure, which says little of a loosely held atom. Over all the modes, most of which carry little heat, the phonons' widths are on average 26.0% of their frequencies, and would be 10.0% without four-phonon scattering. Four-phonon collisions make 60% of the scattering of those that carry the heat.", "Half of the heat is carried by phonons below 19 cm⁻¹, and nine tenths below 142, in a spectrum that reaches 273 and whose widest gap runs from 197 to 233. Half is carried by free paths of over 2.5 nm, in modes that hold 0.54% of the heat capacity. Half is carried by phonons that are faster than 1.2 km/s, and half by those that live longer than 2.0 ps. These medians follow whichever modes still carry the heat, so more scattering can raise them. Those figures are of the mean over directions. In the worst one, half of the heat is carried by modes that hold 0.34% of the heat capacity, and the carriers' velocities have a median component that way of 0.65 km/s, and their lifetimes a median of 1.7 ps. In the best, those are 0.23%, 0.91 km/s and 2.1 ps.", "By frequency, in steps of 25 cm⁻¹ from zero, the shares of the heat are 58, 26, 3, 2, 0, 1, 2, 2, 0 and 3%, with 2% above 250. By branch, counted from the lowest at each wavevector, the first 6 carry 27, 26, 2, 3, 3 and 1%, and the other 48 together 39%.", "These are the 8 modes with the largest shares of the heat on this mesh of 343 wavevectors, each with its number of equivalent wavevectors, its frequency, speed and lifetime, and their joint share: branch 2 at q = (1/7, 0, 0), ×6, 11 cm⁻¹, 1.5 km/s, 11 ps, 10.9%; branch 1 at q = (1/7, 0, 0), ×6, 9 cm⁻¹, 1.2 km/s, 13 ps, 8.4%; branch 2 at q = (1/7, 0, 1/7), ×12, 13 cm⁻¹, 1.4 km/s, 5.2 ps, 7.0%; branch 1 at q = (1/7, 0, 1/7), ×12, 11 cm⁻¹, 1.2 km/s, 6.7 ps, 6.9%; branch 4 at q = (1/7, 0, 0), ×6, 22 cm⁻¹, 2.8 km/s, 0.74 ps, 2.7%; branch 1 at q = (0, 0, 1/7), ×2, 6 cm⁻¹, 1.2 km/s, 16 ps, 2.6%; branch 2 at q = (0, 0, 1/7), ×2, 6 cm⁻¹, 1.2 km/s, 16 ps, 2.6%; branch 11 at q = (1/7, 1/7, 1/7), ×12, 37 cm⁻¹, 1.8 km/s, 1.3 ps, 2.4%. The modes nearest Γ also stand for the longer waves that the mesh misses, so their shares, and those of the lowest frequencies, depend on the mesh. The four-phonon rates are sampled at random, so the lifetime and share of a mode that is scattered mostly that way can be far off.", "It would be 80% higher without four-phonon scattering, the same with one isotope of each element, and the same by relaxation times, which treat every collision as resisting the flow. Tunnelling between modes gives 70% of it, or 0.15 W/(m K), which is left out of the shares of the heat above. Our own correction for the longest sound waves, which phono3py's mesh samples poorly, gives 5% of the conductivity. In grains of 100 nm, whose walls scatter every phonon, it is 0.21 W/(m K), or 100% as much. That includes 0.15 W/(m K) of tunnelling, which was calculated again with the walls' scattering added to the modes' widths. Of the heat in those grains, tunnelling aside, half is carried below 20 cm⁻¹ and nine tenths below 147, and the lowest three branches carry 52%. With tunnelling, the conductivity within such a grain is 0.25 W/(m K) along a, 0.25 along b and 0.12 along c. Tunnelling isn't calculated again for the mean values without four-phonon scattering and with one isotope of each element, but is held at 0.15 W/(m K).", "By the fitted force constants, the lowest optical mode at Γ is 20 cm⁻¹, with 93% of its kinetic energy on Hg; and the lowest mode of the waves that double the cell, at A, is 18 cm⁻¹, moving the atoms mostly perpendicular to c, with 79% of its kinetic energy on Hg and 14% on Se (11% on Se2). Under 40 cm⁻¹ the fit can be off by tens of cm⁻¹, and can hide a weak instability. A mode can be low because its atoms are heavy, so these shares needn't show which atom is held most loosely.", "At 600 K its phonons are strongly damped. Heat then also shifts their frequencies, which is left out, and can change the value by a third or more.", "A separate calculation of its harmonic spectrum, by frozen waves, found no imaginary mode at its own wavevectors."]}, "run_times": {"this_property": ["Drawing of randomly displaced supercells: 2 s on 4 vCPUs (AMD EPYC).", "r²SCAN+rVV10 single point, 82 runs: from 12 s (54 atoms, 6 k-points) to 70 s (90 atoms, 9 k-points) on 16 vCPUs, summing to 46 min.", "r²SCAN DFPT permittivity and Born charges with their ground state (18 atoms, 48 k-points, 100-point k-mesh for the density and further k-points of its own for the field's response): 75 s on 16 vCPUs (AMD EPYC).", "phono3py and FourPhonon, phonon Boltzmann transport with three-phonon scattering and randomly sampled four-phonon processes, after a fit of force constants to given forces (18 atoms, 343 three-phonon q-points): 2.6 min on 16 vCPUs (AMD EPYC).", "Together these used 13 vCPU-hours."]}}